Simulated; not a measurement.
{"formula": "FeCr2O4", "space_group": "Fd-3m", "property": "relaxed structure and ground state", "method": {"name": "r²SCAN", "program": "dft", "in_general": "The crystal is relaxed with density functional theory in a plane-wave PAW code, using r²SCAN, a meta-GGA functional, with spin. DFT starts from a learned potential's guess (PET-MAD or PET-OMat) where that lies near the starting structure, and from the starting structure too where the guess goes far. A few collinear magnetic orders are tried wherever a moment survives, and the relaxation keeps the starting symmetry unless such an order lowers it. All this is at 0 K, for perfectly ordered crystals, without zero-point energy, spin–orbit coupling, a Hubbard U or long-range dispersion forces."}, "caution": "Some of these results are doubtful; see the notes after them.", "values": {"volume_Å3_per_atom": 10.4, "density_g_per_cm3": 5.1, "formation_energy_eV_per_atom": -2.14, "cohesive_energy_eV_per_atom": 5.43, "band_gap_eV": 0.73, "least_direct_gap_eV": 0.75, "magnetic_order": "antiferromagnetic", "net_spin_moment_μB_per_formula_unit": 0.0, "largest_atomic_spin_moment_μB": 3.24}, "structure": {"origin_choice": 2, "cell": {"a": 8.352}, "sites": [["Fe", "8a", 0.125, 0.125, 0.125], ["Cr", "16d", 0.5, 0.5, 0.5], ["O", "32e", 0.2616, 0.2616, 0.2616]], "relaxed_in": "r²SCAN", "starting_structure": "a measured one from the Crystallography Open Database", "before_relaxation": {"space_group": "Fd-3m", "origin_choice": 2, "cell": {"a": 8.376}, "sites": [["Fe", "8a", 0.125, 0.125, 0.125], ["Cr", "16d", 0.5, 0.5, 0.5], ["O", "32e", 0.2627, 0.2627, 0.2627]]}}, "measured": ["Measured at an unlisted temperature: a = 8.376 Å (Lenaz et al., Physics and Chemistry of Minerals, 2004; COD 9007325). The relaxed volume is 0.9% smaller. In the measured cell, the relaxed fractional coordinates put every atom within 0.02 Å of its measured place."], "notes_on_the_results": {"notes": ["Relaxed FeCr₂O₄: space group Fd-3m, 14 atoms in the primitive cell, 10.40 Å³ per atom, 5.10 g/cm³", "Neighbours: Fe has 4 O at 1.98 Å [FeO₄ tetrahedron]. Cr has 6 O at 2.00 Å [CrO₆ octahedron, angles 84 to 96°]. O has 1 Fe at 1.98 Å and 3 Cr at 2.00 Å. The shortest Cr–Cr distance is 2.95 Å, Fe–Cr 3.46 Å and Fe–Fe 3.62 Å.", "Formation energy: −2.140 eV per atom, from ferromagnetic bcc Fe (space group Im-3m), antiferromagnetic bcc Cr (space group Im-3m) and O₂ molecules.", "Cohesive energy: 5.43 eV per atom, from free atoms. The elements' own are Fe 4.67, Cr 3.49, O 2.84. The calculated values leave out spin–orbit coupling, which lowers the cohesive energy of this crystal by 0.01 eV per atom, to 5.42. That estimate has only the changes in the elements' own cohesive energies.", "Magnetism: undecided, since the states that were compared may fill their orbitals differently. The results here are for the one that ends lowest, which is antiferromagnetic, with no net moment. Spins are opposed in 7/12 of the Cr–Cr pairs at 2.95 Å and in 5/8 of the Cr–Fe pairs at 3.46 Å. The moments within atomic spheres, whose radii are about 0.4 of each atom's shortest bond and so grow with it, are Fe ±3.23, Cr ±2.41, O ±0.05 μB.", "This is the lowest state found from 21 collinear starts. On the structure to which parallel spins first relaxed, rougher runs with fewer k-points give the states these energies in meV per Fe or Cr atom, by the share of pairs that are opposed: this order (7/12 of Cr–Cr at 2.96 Å and 1/4 of Fe–Fe at 3.63 Å), −111; 2/3 of Cr–Cr at 2.96 Å and all of Fe–Fe at 3.63 Å, −98; 2/3 of Cr–Cr at 2.96 Å and half of Fe–Fe at 3.63 Å, −96; Cr opposed to Fe, −79; parallel, 0. With each relaxed and with the full k-points, this state lies 63 meV per Fe or Cr atom below parallel spins. The list leaves out further states, from −94 up. In the list, the states at −79 and 0 are metals.", "The starting symmetry leaves electrons in a partly filled degenerate level, which this order's lower symmetry splits. Parallel spins weren't found with it split alike, so the difference between the two isn't a coupling of spins alone, and isn't counted as one.", "This order strains the crystal by up to 0.7% and shifts atoms by up to 0.06 Å, which is averaged out in the structure above. Before that averaging, half of Fe has 4 O (2 at 1.97 and 2 at 1.98 Å) and half has 4 O (2 at 1.95, 1 at 2.00 and 1 at 2.01 Å); Cr has 6 O (2 at 1.99, 3 at 2.00 and 1 at 2.01 Å).", "Band gap (r²SCAN): 0.73 eV, indirect. The least direct gap is 0.75 eV. That is in the zone of the magnetic cell, which is twice as large as the crystal's primitive cell and folds its bands."]}, "run_times": {"this_calculation": ["r²SCAN single point, 21 runs: from 4 s (14 atoms, 5×5×5 k-mesh, light settings) to 82 s (14 atoms, 5×5×5 k-mesh, spin-polarised, light settings) on 4 vCPUs, summing to 12 min.", "r²SCAN single point, 8 runs (28 atoms, spin-polarised): from 16 s to 1.7 min (both of those: 64 k-points, light settings) on 16 vCPUs, summing to 6.9 min.", "r²SCAN relaxation, 7 runs (spin-polarised): from 28 s (14 atoms, 245 k-points, 2 steps) to 13 min (28 atoms, 160 k-points, 14 steps) on 16 vCPUs, summing to 35 min.", "r²SCAN single point with band energies, 2 runs (28 atoms, 160 k-points, spin-polarised): 2.9 min (bands at 37 k-points) and 3.4 min (bands at 151 k-points) on 16 vCPUs.", "Together these used 14 vCPU-hours."]}}